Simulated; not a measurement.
{"formula": "Ca2AgSn", "space_group": "P4/mmm", "property": "optical response and colour of a metal", "method": {"name": "r²SCAN", "program": "dft", "known_error": "In our tests on 21 metals, its reflectance near 633 nm missed the measured one by 4 percentage points in the median, but by 19 to 28 in copper, TiN and AuAl₂, and in an earlier test by 38 in VN."}, "notes": ["The spectrum is that of independent particles, without local fields or spin–orbit coupling. The free electrons' damping isn't calculated, but taken as 0.1 eV. The transitions between bands are smeared by 0.1 eV, and their lifetimes, which would smooth peaks and dips, are left out.", "A reflectance is a flat surface's at normal incidence, and the colour is that of its mirror reflection in daylight. They and ε are means over polarisations. The film is free-standing and has that mean ε, and the sunlight is AM1.5G. The sphere is far smaller than the wavelength, and a value for a range is a mean over photon energy.", "r²SCAN puts the filled d bands of Ag too high, so any transitions from them begin too low, in a true metal by some tenths of an eV.", "The lowest plasmon is taken as the first energy at which ε₁ rises through zero with an ε₂ under 2, or under 5 if that zero is sharp. The strongest peak of energy loss can lie far higher. Over 8 eV ε₁ often grazes zero, so the plasmon can be many eV wide, and another zero could have counted. Its energy hasn't been tested against measurement."], "caution": "The crystal's structure or ground state is in some doubt; see the notes after the results.", "structure": {"cell": {"a": 5.411, "c": 3.63}, "sites": [["Ca", "2e", 0, 0.5, 0.5], ["Ag", "1a", 0, 0, 0], ["Sn", "1c", 0.5, 0.5, 0]], "relaxed_in": "r²SCAN", "starting_structure": "a calculated one from the Alexandria database"}, "values": {"unscreened_plasma_energy_of_free_electrons_eV": 3.87, "least_unscreened_plasma_energy_over_polarisations_eV": 2.79, "polarisation_of_plasmon_and_onset": "along c", "lowest_plasmon_eV": 11.0, "interband_onset_eV": null, "reflectance_percent": {"450 nm": 48, "550 nm": 48, "633 nm": 55, "650 nm": 57}, "permittivity_at_633_nm": {"ε1": -5.0, "ε2": 11}, "interband_ε2": {"0.5 eV": 33, "0.75 eV": 23, "1 eV": 43, "1.25 eV": 31, "1.5 eV": 19, "2 eV": 10, "3 eV": 8.5, "5 eV": 3.8}, "plasmonic_quality_−ε1/ε2_at_633_nm": 0.47, "colour_CIELAB": {"L*": 76, "a*": 3, "b*": 2, "C*": 4}, "sunlight_absorbed_by_an_opaque_piece_percent": 40, "daylight_through_a_10_nm_film_percent": 39, "width_of_hyperbolic_range_eV": 0.14, "absorption_of_a_small_sphere_in_water_um2_per_um3": {"400 to 700 nm": 27, "700 to 1350 nm": 5.5}, "mean_interband_ε2_from_800_to_2500_nm": 30}, "ground_state": {"method": "r²SCAN", "program": "dft", "energy_above_hull_meV_per_atom": 58, "magnetic_order": "none"}, "notes_on_the_results": {"notes": ["The free electrons' plasma energy is 3.87 eV (2.8 across c and 5.4 along c). The plasmon is given for light polarised along c, where the crystal conducts best. That polarisation's ε₁ first rises through zero at 5.00 eV, but with an ε₂ of 3.8 that is too damped to count as a plasmon. With such a loss a zero counts only if its width is under a fifth of its energy, and this one's width is 2.29 eV. The lowest zero that is sharp, or has little loss, is the plasmon at 11.00 eV.", "Up to 8 eV, the mean ε₂ of the transitions between bands has a local peak of 47 at 1.1 eV. For light polarised along c, the ε₂ of the transitions between bands is already over 1 at 0.3 eV, the lowest energy that is looked at, so no onset is given. A clear window, in which it stays under 1 just above the plasmon, is looked for only where the plasmon lies under 5 eV.", "At 633 nm, by axis, ε is −6.3 + 11i across c and −2.4 + 9.2i along c. Depending on the polarisation, it reflects 59% across c and 47% along c, a contrast of 11 points by the unrounded values.", "The absorption of a small sphere of it in water has no strong, clear peak between 0.5 and 5 eV, but rises to 89 μm² per μm³ by 5 eV. The sphere's plasmon needs ε₁ near −3.5 and a small ε₂.", "From 0.74 eV to 0.88 eV the crystal is hyperbolic: ε₁ is negative for one polarisation and positive for another, and in both larger in size than ε₂. The loss matters least at 0.80 eV, where ε is 28 + 24i across c and −52 + 30i along c. Its lower end is set by the positive ε₁, and just beyond it ε is 21 + 21i across c. Its upper end is set by the positive ε₁, and just beyond it ε is 35 + 36i across c.", "The remaining notes are on the crystal's structure and ground state.", "Another structure of this formula, one from the Materials Project in space group Fm-3m, lies 33 meV per atom below the crystal."]}, "run_times": {"this_property": ["r²SCAN single point with independent-particle optics (4 atoms, 512 k-points, 68 bands, k·p interpolation between the k-points): 29 s on 4 vCPUs (AMD EPYC)."]}}